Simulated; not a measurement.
{"formula": "Ag2P3O9", "space_group": "P6_3/mcm", "property": "relaxed structure and formation energy", "method": {"name": "r²SCAN", "program": "dft", "known_error": "On oxides and halides in our tests, it missed measured formation enthalpies by 0.07 eV per atom and volumes by 1% on average. Its competing phases and elements may have used any of our builds. Put on one zero, their energies agreed within 0.13 meV per atom in nine of ten, but about one magnetic run in fifty ended in another state."}, "notes": ["The hull is built from a list of measured and predicted phases of these elements, in the same method. Most of those were relaxed by a learned potential and then loosely by DFT, which in a few left the potential's cell as it was.", "In our tests the cohesive energies of 22 transition metals missed by 0.4 eV per atom on average, and a compound carries its elements' errors in proportion.", "A label such as O1 counts that element's sites, in the structure's order.", "The formation energy is relative to fcc Ag, black P (measured enthalpies usually start from red P or else from white P, which lies higher) and O₂ molecules.", "Our list of phases has no other structure of this formula, so none was compared.", "Without a U, r²SCAN can turn an insulating oxide or halide with moments into a metal.", "r²SCAN can give a metal moments that are too large, or that the real one lacks, and can choose the wrong order."], "caution": "Some of these results are doubtful; see the notes after them.", "values": {"formation_energy_eV_per_atom": -1.764, "energy_above_hull_meV_per_atom": 3, "cohesive_energy_eV_per_atom": 4.73, "band_gap_eV": 0.0, "states_at_fermi_level_per_eV_per_atom": 0.21, "unenhanced_sommerfeld_coefficient_mJ_per_K2_per_mol_of_atoms": 0.5, "density_g_per_cm3": 4.07, "volume_Å3_per_atom": 13.19, "magnetic_order": "ferromagnetic", "kind_of_order_is_decided_in_this_method": false, "net_moment_μB_per_formula_unit": 1.0, "dimensions_of_bonding": 3, "is_polar": false, "nearest_neighbours_Å": {"P–O": 1.5, "Ag–O": 2.38}, "neighbours": {"Ag": "6 O at 2.38 Å [AgO₆ octahedron, angles 73 to 99°]", "P": "4 O (2 at 1.50 and 2 at 1.59 Å)", "O1": "2 P at 1.59 Å (137° apart)", "O2": "1 P at 1.50 Å and 2 Ag at 2.38 Å"}, "shortest_distances_of_other_pairs_Å": {"Ag–Ag": 3.83}, "lowest_mixture_of_other_formulas": [{"formula": "AgP2O6", "space_group": "C2/c", "share_of_atoms": 0.643, "formation_energy_eV_per_atom": -1.801, "structure_is_from": "OQMD"}, {"formula": "AgPO3", "space_group": "P2_1/c", "share_of_atoms": 0.357, "formation_energy_eV_per_atom": -1.708, "structure_is_from": "the Materials Project"}], "energy_above_that_mixture_meV_per_atom": 3}, "structure": {"cell": {"a": 6.63, "c": 9.698}, "sites": [["Ag", "4d", "1/3", "2/3", 0], ["P", "6g", 0.2579, 0, 0.25], ["O", "6g", 0.7821, 0, 0.25], ["O", "12k", 0.3732, 0, 0.1174]], "relaxed_in": "r²SCAN", "before_relaxation": {"source": "a calculated one from the Alexandria database", "space_group": "P6_3/mcm", "cell": {"a": 6.726, "c": 9.86}, "sites": [["Ag", "4d", "1/3", "2/3", 0], ["P", "6g", 0.2564, 0, 0.25], ["O", "6g", 0.7831, 0, 0.25], ["O", "12k", 0.371, 0, 0.1184]]}}, "notes_on_the_results": {"notes": ["A learned potential took the relaxation's first steps, and DFT finished it. Its relaxation looked for no distortion of lower symmetry, except any that an order of spins or orbitals brings. A separate calculation of its harmonic phonons, in the same method, gave an imaginary mode. That may mean that the crystal would distort at 0 K, but in a metal or a magnet it can also be only an error of that calculation. These values are for the structure as given.", "The states at the Fermi level are averaged over about 0.1 eV. Its bands overlap so little that this average may be what gives it most of them, so they and the Sommerfeld coefficient are only rough.", "Another state ties with parallel spins, which are shown by convention.", "Through its 6 O, Ag shares edges with 3 Ag, and corners with 6 P. Through its 4 O, P shares corners with 4 Ag and 2 P (P–O–P 137°).", "The relaxed crystal is itself among the listed phases, one from Alexandria.", "The magnetic order is undecided, since the lowest states are too close to rank with confidence.", "The Ag ions lie on a symmetry axis and, by a rough count from the net moment, may have their d level partly filled, and no run started from a Jahn–Teller distortion that alternates from ion to ion. So r²SCAN could have missed a gap that needs such a distortion, or an order of the orbitals or charges.", "It has no gap, as the valence and conduction bands overlap, by at least 0.03 eV."]}, "run_times": {"relaxation_and_ground_state": ["The learned potential PET-MAD, first guess at the structure, which DFT may not use (28 atoms): 12 s on 4 vCPUs (Intel Xeon).", "r²SCAN single point, 2 runs (28 atoms): 15 s (100 k-points, light settings) and 18 s (48 k-points, spin-polarised) on 4 vCPUs (AMD EPYC).", "r²SCAN single point, 17 runs (spin-polarised): from 8 s (28 atoms, 100 k-points, light settings) to 1.7 min (56 atoms, 192 k-points) on 16 vCPUs (AMD EPYC), summing to 9.3 min.", "r²SCAN relaxation, 2 runs (spin-polarised): 22 s (28 atoms, 144 k-points, 6 steps) and 71 s (56 atoms, 48 k-points, 8 steps) on 16 vCPUs (AMD EPYC).", "r²SCAN single point, 2 runs (56 atoms, spin-polarised): 15 s (12 k-points) and 66 s (144 k-points) on 16 vCPUs (AMD EPYC).", "r²SCAN relaxation (56 atoms, 48 k-points, spin-polarised, 5 steps): 50 s on 16 vCPUs (AMD EPYC).", "r²SCAN single point with band energies, 4 runs (28 atoms, 384 k-points, spin-polarised): from 26 s (bands at 8 k-points) to 52 s (bands at 199 k-points) on 16 vCPUs (AMD EPYC), summing to 2.4 min.", "Together these used 4.2 vCPU-hours."]}}